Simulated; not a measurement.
{"formula": "SrFeSn(PO4)3", "space_group": "R-3", "property": "phonon spectrum", "method": {"name": "harmonic phonons by finite displacements in r²SCAN+U", "program": "Our DFT code for the forces and phonopy 4.13 for the interpolation, with our own scripts for the force constants and sums", "known_error": "In our tests of r²SCAN, 11 of 136 crystals with a measured structure had an imaginary mode, and in 7 crystals whose lowest mode was at 20i to 73i cm⁻¹, VASP's lay within 9 cm⁻¹ of it."}, "notes": ["The force constants are from frozen waves at 4 distinct wavevectors, on a superlattice that is at least 16 Å across.", "The LO–TO splitting is from Born charges and ε∞ found by perturbation theory in our DFT code with PBEsol+U, on the crystal as relaxed in PBEsol+U, with a U of 3.5 eV on Fe, so the longitudinal modes and the highest frequency are less sure than the rest.", "The optical frequencies at Γ are without the shift of the longitudinal modes.", "The zone's boundary is listed only where a wave doubles the cell.", "The dispersion's lines are in the reciprocal axes of the conventional cell, and run from Γ up to the wave that doubles the primitive cell. A point with * is interpolated, which is least sure for the lowest branches, and can make a real mode imaginary. At ζ = 0 the longitudinal modes have their shift for that direction. Only the lowest and the highest modes are listed, and … stands for the rest.", "A negative frequency is an imaginary one.", "Wavevectors q are in the reciprocal axes of the conventional cell.", "The values leave out spin–orbit coupling.", "The remaining notes are on the crystal's structure and ground state.", "In our tests on oxides, the gap in r²SCAN with a U missed measured ones by 0.5 eV on average, and was about as often too wide as too narrow.", "r²SCAN+U can choose the wrong magnetic order, or give one to a crystal that really has none."], "caution": "Some of these results are doubtful; see the notes after them.", "values": {"has_imaginary_modes": true, "most_imaginary_frequency_cm-1": -37, "most_imaginary_at": "q = (0, 1/2, 1)", "highest_frequency_cm-1": 1237, "optical_frequencies_at_gamma_cm-1": [40, 40, 69, 69, 73, 73, 95, 107, 107, 133, 140, 140, 144, 147, 155, 155, 161, 165, 165, 170, 175, 175, 181, 189, 189, 199, 202, 202, 204, 216, 229, 229, 231, 242, 251, 251, 255, 255, 266, 295, 295, 297, 297, 298, 304, 328, 328, 352, 352, 359, 370, 385, 385, 406, 406, 422, 424, 430, 430, 451, 451, 452, 461, 537, 537, 539, 539, 544, 552, 552, 552, 561, 561, 562, 567, 625, 636, 636, 648, 648, 671, 966, 966, 968, 968, 1024, 1024, 1032, 1033, 1033, 1035, 1041, 1041, 1044, 1044, 1046, 1051, 1082, 1082, 1094, 1094, 1103, 1152, 1188, 1205], "highest_longitudinal_frequency_at_gamma_cm-1": 1237, "frequencies_at_zone_boundary_cm-1": {"q = (0, 1/2, 1)": [-37, 44, 55, 55, 61, 72, 81, 82, 97, 97, 104, 105, 116, 119, 123, 128, 136, 141, 143, 148, 157, 162, 164, 180, 181, 184, 193, 194, 200, 211, 217, 219, 224, 224, 230, 235, 242, 244, 254, 264, 271, 275, 290, 292, 297, 304, 317, 318, 323, 341, 346, 354, 359, 362, 390, 394, 396, 405, 420, 424, 435, 442, 446, 446, 453, 459, 533, 536, 539, 542, 551, 551, 553, 559, 560, 561, 562, 569, 637, 638, 643, 648, 650, 661, 963, 965, 979, 991, 1024, 1024, 1033, 1034, 1036, 1038, 1039, 1042, 1044, 1046, 1053, 1059, 1082, 1088, 1089, 1093, 1140, 1166, 1197, 1221], "q = (0, 0, 3/2)": [-9, -9, 30, 30, 82, 82, 85, 100, 100, 108, 108, 119, 120, 123, 123, 142, 146, 146, 149, 149, 150, 159, 168, 176, 176, 180, 190, 202, 202, 208, 209, 209, 226, 228, 228, 236, 239, 239, 240, 258, 258, 272, 284, 298, 298, 301, 304, 304, 335, 335, 336, 336, 392, 392, 397, 397, 401, 404, 423, 427, 438, 438, 444, 444, 456, 461, 542, 542, 544, 544, 546, 551, 553, 553, 554, 554, 564, 565, 640, 640, 644, 644, 658, 661, 965, 965, 972, 972, 1027, 1027, 1029, 1030, 1030, 1038, 1042, 1042, 1042, 1042, 1045, 1083, 1083, 1089, 1091, 1091, 1134, 1157, 1207, 1231], "q = (1/2, 0, 1/2)": [30, 44, 44, 57, 72, 77, 86, 87, 90, 95, 101, 107, 109, 113, 122, 134, 145, 149, 153, 154, 161, 163, 165, 172, 177, 180, 196, 197, 207, 210, 213, 214, 217, 223, 226, 233, 238, 239, 245, 253, 261, 263, 289, 299, 306, 310, 320, 320, 333, 340, 348, 352, 355, 366, 391, 392, 403, 408, 420, 420, 439, 440, 444, 448, 454, 456, 535, 536, 542, 545, 548, 549, 552, 554, 561, 562, 563, 567, 634, 638, 642, 644, 653, 664, 967, 968, 978, 980, 1024, 1026, 1030, 1032, 1032, 1036, 1039, 1041, 1046, 1047, 1053, 1065, 1081, 1087, 1096, 1098, 1150, 1167, 1202, 1206]}, "dispersion_cm-1": {"(ζ, 0, 0)": {"ζ = 0": [0, 0, 0, 40, 44, 69, 73, 73, 77, 95, 107, 107, 133, 140, 140, 144, 147, 155, 155, 161, "…", 1103, 1152, 1173, 1188, 1205], "ζ = 3/4*": [-19, 27, 45, 53, 61, 79, 82, 94, 96, 101, 105, 112, 117, 123, 129, "…", 1096, 1137, 1165, 1198, 1225], "ζ = 3/2": [-37, 44, 55, 55, 61, 72, 81, 82, 97, 97, 104, 105, 116, 119, 123, "…", 1093, 1140, 1166, 1197, 1221]}, "(ζ, ζ, 0)": {"ζ = 0": [0, 0, 0, 40, 44, 69, 73, 73, 77, 95, 107, 107, 133, 140, 140, 144, 147, 155, 155, 161, "…", 1103, 1152, 1173, 1188, 1205], "ζ = 1/3*": [27, 40, 46, 47, 65, 76, 82, 84, 89, 94, 98, 108, 114, 116, 119, "…", 1096, 1148, 1165, 1199, 1213], "ζ = 1/2": [-37, 44, 55, 55, 61, 72, 81, 82, 97, 97, 104, 105, 116, 119, 123, "…", 1093, 1140, 1166, 1197, 1221]}, "(0, 0, ζ)": {"ζ = 0": [0, 0, 0, 40, 40, 69, 69, 73, 73, 95, 107, 107, 133, 140, 140, 147, 147, 155, 155, 161, 165, 165, 172, 175, 175, "…", 1097, 1103, 1174, 1188, 1237], "ζ = 3/4*": [20, 20, 42, 42, 57, 57, 74, 90, 90, 94, 108, 108, 122, 141, 141, 144, 148, 148, 148, 153, 153, 158, 176, "…", 1095, 1113, 1172, 1195, 1235], "ζ = 3/2": [-9, -9, 30, 30, 82, 82, 85, 100, 100, 108, 108, 119, 120, 123, 123, 142, 146, 146, 149, 149, 150, 159, 168, "…", 1091, 1091, 1134, 1157, 1207, 1231]}}, "density_of_states": {"bin_width_cm-1": 100, "percent_of_modes": [9, 17, 15, 11, 9, 11, 6, 0, 0, 4, 15, 3, 1], "percent_imaginary": 0.5}, "mean_frequency_cm-1": null, "zero_point_energy_meV_per_atom": null, "vibrational_entropy_J_per_K_mol_atoms": null, "isochoric_heat_capacity_J_per_K_mol_atoms": null}, "structure": {"cell": {"a": 8.45, "c": 22.947}, "sites": [["Sr", "3a", 0, 0, 0], ["Sr", "3b", 0, 0, 0.5], ["Fe", "6c", 0, 0, 0.1513], ["Sn", "6c", 0, 0, 0.3516], ["P", "18f", 0.0024, 0.292, 0.7513], ["O", "18f", 0.0134, 0.2108, 0.6924], ["O", "18f", 0.0203, 0.829, 0.5885], ["O", "18f", 0.062, 0.8417, 0.1981], ["O", "18f", 0.0618, 0.8566, 0.9071]], "relaxed_in": "r²SCAN+U (U = 2.5 eV on Fe)", "starting_structure": "a calculated one from the Open Quantum Materials Database"}, "ground_state": {"method": "r²SCAN+U", "program": "our DFT code", "energy_above_hull_meV_per_atom": 6, "magnetic_order": "antiferromagnetic"}, "notes_on_the_results": {"notes": ["There are imaginary modes at 2 of the 4 wavevectors that were calculated. The lowest calculated mode is 37i cm⁻¹ at q = (0, 1/2, 1). It has 55% of its kinetic energy on Sr and 35% on O, and moves the atoms mostly perpendicular to c. Sr moves furthest. So the crystal would distort at 0 K, unless zero-point motion prevents it. Heat can make such a structure stable, which harmonic phonons can't show.", "The sums over the modes don't count as values, since they need every mode to be real. With every imaginary mode, which is 0.5% of all, taken as a real one of the same size, the sums over the zone give a mean frequency of 478 cm⁻¹, a zero-point energy of 88.9 meV per atom, and at 298 K an entropy of 18.2 and a heat capacity of 16.5 J/(K·mol of atoms). The lowest gap in the spectrum runs from 275 to 284 cm⁻¹.", "The forces are those of its calculated antiferromagnetic order at 0 K.", "The remaining notes are on the crystal's structure and ground state.", "Started from a learned potential's guess instead, DFT relaxes the crystal into another form, with space group R-3 and 13.02 Å³ per atom, which is 3 meV per atom lower."]}, "run_times": {"this_property": ["Our DFT code, r²SCAN+U single point, 169 runs (spin-polarised): from 37 s (36 atoms, 4×4×4 k-mesh) to 2.8 min (72 atoms, 32 k-points) on 16 vCPUs, summing to 4.1 h.", "Our DFT code, PBEsol+U single point (36 atoms, 25 k-points, spin-polarised): 27 s on 4 vCPUs (AMD EPYC).", "Our DFT code, PBEsol+U single point (36 atoms, 98 k-points, spin-polarised): 28 s on 16 vCPUs (AMD EPYC).", "Our DFT code, PBEsol+U relaxation (36 atoms, 25 k-points, spin-polarised, 7 steps): 25 s on 16 vCPUs (AMD EPYC).", "Our DFT code, PBEsol+U single point with band energies, 3 runs (36 atoms, 98 k-points, spin-polarised): from 46 s (bands at 15 k-points) to 75 s (bands at 62 k-points) on 16 vCPUs (AMD EPYC), summing to 3.2 min.", "Our DFT code, PBEsol+U DFPT permittivity and Born charges with their ground state (36 atoms, 50 k-points, further k-points of its own for the field's response, spin-polarised): 85 s on 16 vCPUs (AMD EPYC).", "phonopy, phonon spectrum and thermal properties from given force constants (36 atoms): 21 s on 4 vCPUs (AMD EPYC).", "phonopy, phonon density of states from given force constants (36 atoms): 8 s on 4 vCPUs (AMD EPYC).", "phonopy, phonon dispersion from given force constants (36 atoms): 2 s on 4 vCPUs (AMD EPYC).", "Together these used 67 vCPU-hours."]}}